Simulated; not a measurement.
{"material": "amorphous SiO₂/largely crystalline HfO₂ with an oxide layer of 75% Dy and 25% Al", "family": "dipole layers between amorphous silica and largely crystalline hafnia", "design": {"dopant": "Dy", "codopant": "Al", "share": 25}, "added_cations_1e14_per_cm2": {"Al": 1.81, "Dy": 5.44}, "method": "Learned potentials made this structure. NEP89 quenched the two films, and PET-MAD relaxed them, and then, with every mass set to 25 u, melted the middle of the stack at 5000 K, held it at 3200 K for 4.5 ps, cooled it to 1400 K in 9 ps and then to 100 K, and relaxed it. r²SCAN in our DFT code at 500 eV (PAW, Γ point, dipole correction) then relaxed it for up to 12 steps, towards 0.12 eV/Å. Atoms tagged 0 stayed where the potentials put them, and those tagged 2 moved as one body. The undoped stacks' and crystalline oxides' values were calculated beforehand in our DFT code, with the same PAW files. A threshold shift is the vacuum step of a blank, which is the same stack with a layer of HfO₂, less this stack's. The learned potential is poor for open 4f shells, so it melted Y in place of Dy, and only the DFT relaxation tells the two apart. There Dy is trivalent, with its 4f electrons held in the core, so their levels are left out of the gap.", "check_against_measurements": "This method missed its check: for six elements, differences between mean shifts were 0.32 V off, where 0.25 was allowed and predicting no change gives 0.44. That supports a large change's direction, and not its size. The other quantities are unchecked. Measured with Al alone, in other stacks: +40 mV for each 10¹⁴/cm² (Suarez-Segovia et al., IEEE Electron Device Letters), and +0.12 V for 0.56 nm of its oxide (Zheng et al., IEEE Transactions on Electron Devices, 2022). Measured with Dy alone, in other stacks: about −0.25 V from a 1 nm cap, of which an unknown share reached the interface (Van Elshocht et al., Journal of Vacuum Science and Technology B 27, 209, 2009).", "limits": "There is no silicon channel, gate metal or fixed charge, and the layer was put at the interface by hand. The potentials have no explicit long-range electrostatics. PET-MAD's energies favour large dipoles more than r²SCAN's do, so it probably exaggerates differences between layers. The slab's free faces can set its gap. The melt's height is fixed by an assumed volume for each oxide, which the added thickness mostly repeats.", "note": "This is one small glass. Its step scatters from glass to glass by 0.6 to 1.2 V, depending on the layer, so only the mean of many is a prediction. A state's shares are as our DFT code divides it among the atoms, and another division would give other shares.", "caution": "Some of these results are doubtful; see the notes after them.", "zero_of_the_shifts": "The blank only adds HfO₂ to HfO₂, which should shift nothing, yet its vacuum step lies 0.26 ± 0.05 V from that of the stack with no layer, for an unknown cause. So the zero of these shifts is unsure by about that much, and those from the blank were mostly more negative than the measured ones.", "threshold_shift_of_all_cells_V": {"mean": -0.287, "standard_error": 0.082, "cells": 128, "mean_from_the_stack_with_no_layer": -0.023}, "r2SCAN": {"vacuum_step_hafnia_less_silica_eV": -0.14, "slab_gap_eV": 3.443, "highest_filled_state_shares": {"O": 0.95, "Si": 0.0, "Hf": 0.03, "Dy": 0.0, "Al": 0.01}, "lowest_empty_state_shares": {"O": 0.58, "Si": 0.04, "Hf": 0.09, "Dy": 0.27, "Al": 0.01}, "threshold_shift_V": -1.256, "largest_force_left_eV_per_angstrom": 0.072, "dopants": {"Al": {"effective_coordination_number": 3.81, "oxygen_bond_angstrom": 1.792, "share_of_its_oxygens_on_Si": 0.43, "share_of_its_oxygens_on_Hf": 0.29}, "Dy": {"effective_coordination_number": 5.1, "oxygen_bond_angstrom": 2.263, "share_of_its_oxygens_on_Si": 0.45, "share_of_its_oxygens_on_Hf": 0.45}}, "Si_O_Si_bridges": 43, "oxygens_on_one_Si": 10, "O_O_bonds": 0}, "structure_from_the_learned_potentials": {"cell_angstrom": [10.5, 10.5, 29.0], "elements": "O O Si O Si O O O O O Si Si O O O O O O O Si O O Si O O O O O Si O O O O Si O Si O Si O O Si O O O Si O O O Si O Si Si Si Si Si O O O O O O O O O Si Si Si Si O Si O Si O O O Hf O O O O O O O Hf Hf O O O O O Hf Hf O O O O O O Hf Hf O O Hf O Hf O O Hf Hf O Hf Hf O O Hf O Hf O O Hf O O O O O O Hf O Hf O O Hf O O O Hf O Hf Hf O O Hf Hf O O O Dy O O O Dy O Dy Al O Dy O O Al Dy O O Dy O", "tags": "11101100100001111100010011001010101110101001101101000000001100000111111121221212111222211121221111211111122112211222122221212222112211121122211211111111111111111111", "positions_angstrom": [[5.869, 3.407, 13.86], [10.296, 3.734, 9.144], [2.229, 0.564, 9.415], [2.556, 7.418, 8.65], [0.029, 2.667, 10.361], [0.52, 3.612, 11.615], [2.048, 0.667, 7.823], [3.734, 3.728, 5.89], [1.831, 9.552, 9.746], [0.396, 8.59, 7.606], [4.088, 7.032, 8.3], [5.14, 9.681, 6.771], [4.251, 5.845, 7.213], [6.044, 8.543, 14.731], [4.599, 6.26, 15.04], [3.216, 4.029, 13.692], [0.111, 7.741, 10.046], [1.026, 6.244, 12.351], [7.866, 5.01, 7.501], [4.957, 4.532, 6.574], [5.914, 10.472, 7.973], [8.221, 10.485, 9.291], [1.022, 4.642, 8.464], [4.654, 8.32, 7.51], [6.393, 1.588, 10.325], [6.348, 8.894, 10.105], [7.579, 8.41, 7.802], [7.849, 2.363, 8.24], [7.572, 3.232, 13.797], [9.134, 9.117, 5.729], [8.399, 1.888, 13.854], [1.551, 3.405, 7.552], [7.236, 4.228, 9.877], [1.189, 8.236, 8.954], [5.183, 10.441, 11.915], [0.607, 5.201, 11.219], [5.065, 7.78, 11.995], [7.139, 3.821, 8.32], [4.831, 5.124, 11.971], [9.204, 5.132, 5.358], [4.573, 3.747, 12.87], [6.347, 9.361, 5.696], [3.873, 10.435, 6.098], [1.574, 5.274, 9.861], [6.029, 9.082, 11.703], [7.524, 7.031, 5.614], [7.074, 6.332, 11.272], [1.172, 1.573, 10.116], [2.306, 0.413, 6.24], [4.714, 8.032, 17.015], [7.704, 5.474, 5.952], [7.001, 9.549, 8.796], [0.225, 5.644, 5.745], [2.143, 3.384, 6.01], [7.676, 8.526, 6.176], [5.615, 3.677, 7.791], [6.231, 4.824, 5.546], [2.024, 1.841, 5.506], [4.862, 6.525, 9.654], [9.074, 2.011, 10.618], [0.423, 7.21, 5.289], [0.58, 5.734, 7.339], [1.295, 9.807, 5.574], [1.266, 4.502, 5.181], [0.193, 8.676, 6.014], [5.403, 6.415, 11.181], [7.926, 4.936, 11.127], [7.874, 1.525, 9.645], [7.89, 4.003, 12.395], [4.931, 1.248, 10.969], [3.744, 0.933, 9.901], [4.724, 7.881, 15.39], [9.159, 6.91, 21.984], [8.836, 7.202, 13.883], [7.41, 9.663, 23.758], [5.662, 8.374, 23.378], [3.997, 8.333, 19.694], [2.164, 4.39, 21.795], [3.911, 5.545, 20.14], [3.913, 1.98, 23.817], [7.923, 4.201, 15.042], [3.82, 0.274, 20.227], [7.52, 5.6, 20.035], [9.166, 3.132, 23.382], [0.411, 0.546, 22.284], [5.667, 4.382, 21.798], [0.415, 1.98, 23.811], [5.992, 3.138, 17.785], [0.439, 8.301, 20.045], [9.209, 0.27, 18.232], [9.16, 8.375, 23.377], [9.102, 9.433, 19.646], [3.907, 9.665, 23.752], [7.411, 7.223, 23.805], [1.002, 5.198, 15.288], [0.41, 0.317, 20.137], [3.983, 3.068, 19.481], [9.232, 2.821, 18.091], [7.411, 5.791, 22.278], [7.48, 1.616, 18.23], [2.151, 5.628, 18.228], [2.009, 0.27, 18.133], [5.557, 9.784, 19.679], [0.472, 3.016, 19.922], [2.166, 9.514, 19.689], [3.908, 7.225, 23.804], [3.911, 4.42, 23.75], [2.206, 4.128, 19.617], [0.349, 1.579, 18.418], [0.407, 9.666, 23.749], [3.91, 5.794, 22.278], [7.613, 6.766, 18.305], [7.417, 3.078, 19.87], [7.415, 1.978, 23.819], [3.912, 0.546, 22.29], [0.413, 4.421, 23.746], [3.805, 6.863, 18.405], [5.665, 9.633, 21.8], [2.162, 6.913, 21.98], [5.666, 3.129, 23.385], [2.164, 1.661, 21.996], [7.399, 0.305, 20.126], [5.661, 6.907, 21.988], [9.386, 5.517, 18.035], [2.159, 9.636, 21.794], [9.164, 4.386, 21.795], [2.164, 3.132, 23.38], [5.664, 1.658, 22.003], [4.091, 2.092, 17.617], [7.673, 1.381, 16.344], [9.162, 1.661, 21.998], [7.413, 0.544, 22.291], [0.412, 5.539, 20.165], [0.271, 1.253, 15.948], [7.111, 8.425, 19.327], [2.16, 8.377, 23.374], [7.395, 6.435, 16.386], [5.718, 4.222, 19.631], [0.41, 5.796, 22.273], [7.416, 4.419, 23.753], [9.155, 9.636, 21.798], [9.203, 4.125, 19.647], [0.471, 6.883, 18.646], [0.412, 7.225, 23.8], [9.313, 7.994, 18.121], [8.931, 9.752, 14.831], [1.972, 3.1, 15.581], [3.934, 3.687, 16.392], [3.182, 8.359, 14.899], [9.443, 5.556, 10.986], [2.511, 6.162, 14.105], [1.944, 2.87, 17.847], [9.281, 5.767, 15.506], [8.987, 0.929, 15.293], [2.004, 8.145, 17.953], [5.875, 4.7, 16.064], [3.22, 1.182, 15.943], [5.535, 0.607, 18.167], [7.746, 8.641, 14.259], [9.337, 7.689, 11.789], [7.479, 8.991, 12.433], [5.611, 5.748, 18.203], [1.997, 9.997, 16.133], [4.442, 2.501, 11.853]]}, "structure_after_r2SCAN": {"cell_angstrom": [10.5, 10.5, 29.0], "elements": "O O Si O Si O O O O O Si Si O O O O O O O Si O O Si O O O O O Si O O O O Si O Si O Si O O Si O O O Si O O O Si O Si Si Si Si Si O O O O O O O O O Si Si Si Si O Si O Si O O O Hf O O O O O O O Hf Hf O O O O O Hf Hf O O O O O O Hf Hf O O Hf O Hf O O Hf Hf O Hf Hf O O Hf O Hf O O Hf O O O O O O Hf O Hf O O Hf O O O Hf O Hf Hf O O Hf Hf O O O Dy O O O Dy O Dy Al O Dy O O Al Dy O O Dy O", "tags": "11101100100001111100010011001010101110101001101101000000001100000111111121221212111222211121221111211111122112211222122221212222112211121122211211111111111111111111", "positions_angstrom": [[5.811, 3.47, 13.798], [10.285, 3.739, 9.124], [2.217, 0.568, 9.418], [2.556, 7.418, 8.65], [0.022, 2.688, 10.358], [0.504, 3.65, 11.6], [2.048, 0.667, 7.823], [3.734, 3.728, 5.89], [1.812, 9.558, 9.746], [0.396, 8.59, 7.606], [4.088, 7.032, 8.3], [5.14, 9.681, 6.771], [4.251, 5.845, 7.213], [5.95, 8.755, 14.474], [4.531, 6.494, 14.865], [3.169, 4.19, 13.52], [0.112, 7.706, 10.004], [1.007, 6.312, 12.276], [7.866, 5.01, 7.501], [4.957, 4.532, 6.574], [5.914, 10.472, 7.973], [8.223, 10.489, 9.283], [1.022, 4.642, 8.464], [4.654, 8.32, 7.51], [6.381, 1.592, 10.309], [6.316, 8.929, 10.096], [7.579, 8.41, 7.802], [7.849, 2.363, 8.24], [7.512, 3.307, 13.765], [9.134, 9.117, 5.729], [8.394, 1.996, 13.723], [1.551, 3.405, 7.552], [7.219, 4.244, 9.867], [1.189, 8.236, 8.954], [5.158, 10.475, 11.914], [0.596, 5.238, 11.184], [5.069, 7.799, 11.96], [7.139, 3.821, 8.32], [4.925, 5.13, 11.859], [9.204, 5.132, 5.358], [4.546, 3.814, 12.781], [6.347, 9.361, 5.696], [3.873, 10.435, 6.098], [1.595, 5.263, 9.844], [6.013, 9.124, 11.708], [7.524, 7.031, 5.614], [7.12, 6.416, 11.183], [1.168, 1.592, 10.114], [2.306, 0.413, 6.24], [4.633, 8.347, 16.776], [7.704, 5.474, 5.952], [7.001, 9.549, 8.796], [0.225, 5.644, 5.745], [2.143, 3.384, 6.01], [7.676, 8.526, 6.176], [5.615, 3.677, 7.791], [6.231, 4.824, 5.546], [2.024, 1.841, 5.506], [4.897, 6.545, 9.616], [9.068, 2.026, 10.615], [0.423, 7.21, 5.289], [0.58, 5.734, 7.339], [1.295, 9.807, 5.574], [1.266, 4.502, 5.181], [0.193, 8.676, 6.014], [5.447, 6.46, 11.134], [7.925, 4.983, 11.087], [7.869, 1.527, 9.648], [7.845, 4.114, 12.381], [4.914, 1.268, 10.956], [3.734, 0.926, 9.889], [4.627, 8.126, 15.164], [9.06, 7.296, 21.743], [8.847, 7.323, 13.795], [7.31, 10.049, 23.516], [5.562, 8.76, 23.137], [3.893, 8.701, 19.444], [2.064, 4.776, 21.553], [3.819, 5.92, 19.896], [3.814, 2.366, 23.575], [7.844, 4.324, 14.977], [3.722, 0.655, 19.975], [7.423, 5.974, 19.774], [9.066, 3.518, 23.141], [0.311, 0.932, 22.042], [5.568, 4.768, 21.556], [0.316, 2.366, 23.57], [5.893, 3.453, 17.6], [0.355, 8.668, 19.806], [9.124, 0.607, 18.002], [9.06, 8.761, 23.135], [9.0, 9.789, 19.421], [3.807, 10.051, 23.511], [7.311, 7.609, 23.563], [0.94, 5.363, 15.138], [0.311, 0.684, 19.902], [3.87, 3.44, 19.26], [9.129, 3.168, 17.868], [7.312, 6.177, 22.037], [7.378, 1.952, 18.023], [2.06, 5.989, 17.989], [1.943, 0.634, 17.923], [5.456, 10.133, 19.457], [0.372, 3.384, 19.69], [2.082, 9.88, 19.468], [3.809, 7.611, 23.563], [3.812, 4.806, 23.508], [2.098, 4.491, 19.38], [0.256, 1.924, 18.204], [0.307, 10.052, 23.507], [3.81, 6.18, 22.037], [7.5, 7.129, 18.047], [7.326, 3.444, 19.668], [7.316, 2.364, 23.578], [3.812, 0.932, 22.049], [0.313, 4.807, 23.504], [3.716, 7.206, 18.181], [5.566, 10.019, 21.558], [2.062, 7.299, 21.739], [5.566, 3.515, 23.143], [2.064, 2.047, 21.754], [7.304, 0.664, 19.878], [5.561, 7.293, 21.746], [9.296, 5.866, 17.778], [2.059, 10.022, 21.553], [9.064, 4.772, 21.553], [2.065, 3.518, 23.139], [5.565, 2.043, 21.761], [3.981, 2.378, 17.438], [7.577, 1.649, 16.146], [9.062, 2.047, 21.757], [7.313, 0.93, 22.05], [0.305, 5.911, 19.918], [0.204, 1.451, 15.77], [6.981, 8.784, 19.056], [2.061, 8.763, 23.132], [7.328, 6.753, 16.118], [5.621, 4.571, 19.41], [0.311, 6.182, 22.031], [7.316, 4.805, 23.511], [9.056, 10.022, 21.556], [9.101, 4.487, 19.419], [0.372, 7.257, 18.417], [0.312, 7.611, 23.559], [9.197, 8.341, 17.929], [8.839, 9.867, 14.833], [1.895, 3.29, 15.367], [3.842, 3.935, 16.174], [3.08, 8.564, 14.674], [9.442, 5.574, 10.931], [2.448, 6.333, 13.993], [1.838, 3.204, 17.618], [9.238, 5.867, 15.414], [8.921, 1.065, 15.198], [1.906, 8.511, 17.694], [5.789, 4.954, 15.887], [3.155, 1.424, 15.758], [5.445, 0.932, 17.936], [7.711, 8.727, 14.215], [9.258, 7.727, 11.707], [7.495, 9.063, 12.362], [5.512, 6.07, 17.947], [1.914, 10.25, 15.956], [4.405, 2.539, 11.794]]}, "notes_on_the_results": {"known_limit": "Where our DFT code holds a lanthanide's 4f shell in the core, it uses pslibrary's PAW files with an added f projector. That projector was set by agreement with VASP, so a repeat in VASP isn't wholly independent. "}, "run_times": ["melt and quench of 2 cells with the learned potential PET-MAD, 64 runs (164 atoms): 2,226 to 5,604 s each on 4 vCPUs (AMD EPYC, Intel Xeon).", "r²SCAN relaxation in our DFT code, 128 runs (164 atoms): 126 to 999 s each on 16 vCPUs (AMD EPYC, Intel Xeon).", "HSE06 single point in our DFT code, 4 runs (164 atoms): 630 to 1,630 s each on 16 vCPUs (AMD EPYC, Intel Xeon)."]}